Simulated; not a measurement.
{"formula": "TiMoC2", "space_group": "R-3m", "property": "orbital make-up of the electronic states", "method": {"name": "r²SCAN, with Löwdin's projections of the states", "program": "our DFT code", "known_error": "In our tests on 61 crystals, our DFT code and VASP agreed within 0.05 eV on a centre and 1 point on a share nine times in ten, but another choice of orbitals often changes a share by 10 to 60% of itself, and typically moves a centre by 0.1 eV, or by 0.3 for an early metal's d and 0.7 for a metal's p."}, "notes": ["Our DFT code projects the states on free atoms' orbitals, made orthogonal by Löwdin's method, and our own script averages over energy, so counts and shares are approximate.", "A shell's centre is the mean energy of the middle 80% of its filled states, over all its element's atoms, and its marks are the means around their 10% and 90% points. Its count includes its share of the bonds, so a formally empty shell has one too.", "Energies are from the Fermi level, and states are counted down to −17 eV. A shell may have gaps between its marks, so its centre is a mean and needn't be a level. Weight in a distant band can pull a mark far out, and the centre too.", "Densities of states are of both spins, and are converged to about 5%, except beside narrow peaks and in dips. Those at the Fermi level are averaged over about 0.1 eV, so beside a steep edge they take in its tail.", "The rest of the states lies in shells that aren't named, such as most elements' outer s, or in no orbital, as between the atoms. Most metals' empty p shells aren't projected on, so their neighbours' counts and shares take in part of that weight."], "structure": {"cell": {"a": 3.052, "c": 15.125}, "sites": [["Ti", "3a", 0, 0, 0], ["Mo", "3b", 0, 0, 0.5], ["C", "6c", 0, 0, 0.2511]], "relaxed_in": "r²SCAN", "starting_structure": "a calculated one from the Materials Project"}, "values": {"filled_shells": {"Ti 3d": {"electrons_per_atom": 2.7, "centre_eV": -4.02, "lower_mark_eV": null, "upper_mark_eV": -1.1}, "Mo 4d": {"electrons_per_atom": 4.9, "centre_eV": null, "lower_mark_eV": null, "upper_mark_eV": -0.7}, "C 2p": {"electrons_per_atom": 3.3, "centre_eV": -4.44, "lower_mark_eV": -6.4, "upper_mark_eV": -1.8}}, "states_at_the_fermi_level_per_eV_per_atom": 0.31, "mean_states_per_eV_per_atom_in_ranges_from_the_fermi_level": {"−1.5 to 0 eV": 0.31, "−0.3 to 0 eV": 0.33, "0 to 0.3 eV": 0.31, "0 to 1.5 eV": 0.56}, "shares_at_the_fermi_level_percent": {"Mo 4d": 47, "Ti 3d": 26, "C 2p": 24, "the rest": 3}, "states_at_the_fermi_level_per_eV_per_atom_of_its_element": {"Ti 3d": 0.32, "Mo 4d": 0.59, "C 2p": 0.15}}, "ground_state": {"method": "r²SCAN", "program": "our DFT code", "energy_above_hull_meV_per_atom": 109, "magnetic_order": "none"}, "notes_on_the_results": {"notes": ["Part of Mo 4d lies far down, among the s bands, which pull its lower mark down to −9.8 eV, and can pull its centre too, which comes out at −4.50 eV, so neither is given as a value.", "Part of Ti 3d lies far down, among the s bands, which pull its lower mark down to −9.2 eV, so that isn't given as a value.", "Within 1.5 eV of the Fermi level the density of states, per eV and atom and averaged over about 0.1 eV, is highest (0.97) at the upper end of that range. Within 1.5 eV of the Fermi level it is lowest (0.17) at the lower end of that range.", "The remaining notes are on the crystal's structure and ground state.", "The crystal lies 109 meV per atom above another structure of this formula, one from our own calculations in space group P6_3/mmc."]}, "run_times": {"this_property": ["Our DFT code, r²SCAN single point with density of states (4 atoms, 14×14×14 k-mesh, 25×25×25 k-mesh for the density of states): 10 s on 16 vCPUs (AMD EPYC)."]}}